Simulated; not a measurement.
{"reaction": "[In(H₂O)₆]³⁺ + C₆H₅O₇³⁻ ⇌ [In(C₆H₅O₇)(H₂O)₄] + 2 H₂O", "what": "Binding of C₆H₅O₇³⁻, to give In(III) with 1 × citrate, at a net charge of 0", "ligand": {"name": "citrate", "as_a_neutral_molecule": "C₆H₈O₇", "SMILES_without_its_movable_protons,_and_with_its_donors_numbered": "[O-:1]C(CC([O-:4])=[O:5])(CC([O-:6])=[O:7])C([O-:2])=[O:3]"}, "about": "An equilibrium in water at 25 °C and infinite dilution, of the sort that decides what wet etches, cleans and polishes dissolve and keep in solution. A complex here has one central atom, and is given in its lowest form found, with whatever number of bound waters that has. Ions and ligands are crossed to fill series, so many of these species would really precipitate, polymerise or react further, or form too slowly to be seen, and none of that is considered.", "series": ["Binding of C₆H₅O₇³⁻, to give M(III) with 1 × citrate, at a net charge of 0", "Binding of L, with a charge of −3, to give In(III) with 1 × L, at a net charge of 0", "Binding of C₆H₅O₇³⁻, to give In(III) with n × citrate, at a net charge of +3 − 3n"], "method": {"solvent": "There are two models of the water, both inside a continuum. The fuller one gives each solute 12 explicit outer waters, beyond any that are bound to its centre. The other has no outer waters. The continuum has no hydrogen bonds, and hydrates small or highly charged ions too weakly, so without outer waters a reaction that neutralises charge is often too favourable by many powers of ten.", "structures": "The learned potential OrbMol-v2, with a cheap continuum and corrections from DFT, searched the number of bound waters, the donors, the protons' places, the shape and the conformation. The lowest forms were then relaxed in B3LYP-D4 by PySCF, in C-PCM water with SMD's radii, with def2-SVP on H to F, def2-TZVP on heavier atoms (less the main groups' f functions), and diffuse functions on N, chalcogens and halogens. They were ranked by their free energy in ωB97M-V, the main method, less 8 kJ/mol for each bound water, which is our estimate of its gain from outer waters. The lowest was given outer waters, as were any close second and any likely form with one or two more bound waters, which may last only among outer ones. The lowest of those was then taken, by that method and the potential's vibrations, or by DFT's own where those were in doubt. It's used in every method. The model with no outer waters uses the form from which that cluster was begun, which needn't be its own lowest. Except under its clusters, a species is described below as it is with no outer waters.", "outer_waters": "The learned potential searched about 250 arrangements of the outer waters on that form, and B3LYP-D4 relaxed the whole of the likeliest cluster in which the solute keeps its protons and ligands. Its vibrations are from one-sided differences of DFT's forces, less the potential's estimate of their anharmonic error. A solute X has the chemical potential of X(H₂O)₁₂, less that of (H₂O)₁₂ at a twelfth of the liquid's concentration. One minimum so stands for the liquid's many arrangements. Bound waters may come off as it relaxes, which leaves more than 12 outer ones, and those further ones are subtracted at water's own chemical potential. The solute's conformation isn't searched again among the waters, so it may keep an inner hydrogen bond that they would really open. A free ligand, or an ion with only water's ligands, usually has the mean of two or three independent searches. Any CCSD(T) value with outer waters is ωB97M-V's, plus what CCSD(T) changes in the reaction without them, in which each proton is for this counted as H₃O⁺ less H₂O. There is none if a species has another form among the waters.", "free_energies": "All methods share the terms for nuclear motion: a rigid rotor with B3LYP-D4's unscaled harmonic vibrations, from differences of its forces, with Grimme's free-rotor entropy for modes under about 100 cm⁻¹. Small imaginary wavenumbers, which waters' nearly free turns often give, count as real. The terms include the spin's multiplicity and the symmetry number, which for a complex and its clusters is that of its donors on the nearest ideal polyhedron, halved if it's chiral and its ligand isn't. A linear complex has the whole molecule's, if that is larger. Other forms, conformers and orbital degeneracy aren't counted. Solutes are at 1 mol/L, and water is the pure liquid.", "energies": "Final energies are single points by PySCF, in the def2-TZVPD basis with density fitting, in SMD's continuum of water at 25 °C, with SMD18's radii for Br and I and at least 2 Å for each metal. Elements past Kr have def2's scalar-relativistic core potentials, and there is no other relativity, no spin–orbit coupling and no counterpoise correction. The second continuum is C-PCM, with 1.2 times the van der Waals radii (1.32 Å for H, and at least 2.4 Å for metals) and no surface tensions. The values in a vacuum are on the same structures. There most ions with two or more negative charges don't bind their last electrons, which only the basis holds in.", "water": "With outer waters, a water molecule's chemical potential is the step from (H₂O)₁₂ to (H₂O)₁₃, by the means of about 16 searches of each. Without them, it's that of one molecule in the continuum, at 55.34 mol/L.", "properties": "Charges, spins and Wiberg's bond orders are of ωB97M-V's orbitals in SMD, in intrinsic atomic orbitals that are built on the free atoms' Hartree–Fock orbitals. The frontier levels are that calculation's too, where the lowest empty one is often a diffuse state, and the dipole is about the centre of mass.", "tests": "Of 464 species that were searched again with twice the starts, 13 came out over 14 kJ/mol lower with outer waters, which is 2.5 powers of ten in a constant, and 13 as much higher. The largest fall was 25 kJ/mol. Of 925 searches of outer waters on ions that had several, 1 ended over 25 kJ/mol above their middle one, or the lower of two. Such a stray is left out, but wouldn't be noticed in a complex with a ligand, which nearly always has only one. In 189 reactions with no outer waters, ωB97M-V/def2-QZVPPD was 2.9 kJ/mol from the main method on average (4.2% of their free energies' mean size). In 189 reactions with no outer waters, ωB97M-V by Psi4 was 0.9 kJ/mol from the main method on average (1.3% of their free energies' mean size).", "runs": "The runs below include those on rival forms, whose warnings needn't apply to the forms that are used."}, "results": [{"model": "with 12 outer waters", "equation": "[In(H₂O)₆]³⁺ + C₆H₅O₇³⁻ ⇌ [In(C₆H₅O₇)(H₂O)₄] + 2 H₂O", "known_error": "Against 553 binding constants that were measured, or follow from measured constants, ωB97M-V's values with 12 outer waters were 2.5 powers of ten off on average (50% of their mean size), with a mean error of +1.8. The other methods' average misses were: PBE0-D3(BJ) 3.3, r²SCAN-D4 2.9, CCSD(T) 2.5 (on 131). Between like-charged cases that differ only in the ion or the ligand, the 2741 changes were off by 67% of their measured mean size, and 92% of the 1754 of a power of ten or more had the right sign. Within one oxidation state, the 2708 changes were off by 67% of their measured mean size, and 92% of the 1736 of a power of ten or more had the right sign. The check of ωB97M-V, whose marks were 2 powers of ten, 50% and 85%, was missed. For the 80 with a ligand that we class, like this one, as binding by three or more donors, the mean error was +6.2, with a standard deviation of 4.0. For the 7 with this case's charges, the mean error was +5.8, with a standard deviation of 2.9. For the 17 with this ion, the mean error was +0.4, with a standard deviation of 2.4. For the 14 with this ligand, the mean error was +4.2, with a standard deviation of 1.5.", "scatter": "Independent searches of one solute's outer waters scatter by about 6 kJ/mol, which here is a standard deviation of about 1.4 in the value.", "log₁₀ K of binding": {"ωB97M-V": 13.1, "PBE0-D3(BJ)": 13.8, "r²SCAN-D4": 15.3}, "agreement": "The 3 methods agree in sign, and span 2.2, or 17% of ωB97M-V's value. They share the structures and the model of the water, whose errors aren't in that spread."}, {"model": "with no outer waters", "equation": "[In(H₂O)₆]³⁺ + C₆H₅O₇³⁻ ⇌ [In(C₆H₅O₇)(H₂O)₃] + 3 H₂O", "known_error": "Against 553 binding constants that were measured, or follow from measured constants, ωB97M-V's values with no outer waters were 9.3 powers of ten off on average (185% of their mean size), with a mean error of +9.3. The other methods' average misses were: PBE0-D3(BJ) 10.0, r²SCAN-D4 10.1, LC-ωPBE-D3(BJ) 10.4, CCSD(T) 9.1 (on 188). Between like-charged cases that differ only in the ion or the ligand, the 2741 changes were off by 121% of their measured mean size, and 93% of the 1754 of a power of ten or more had the right sign. Within one oxidation state, the 2708 changes were off by 120% of their measured mean size, and 93% of the 1736 of a power of ten or more had the right sign. The check of ωB97M-V, whose marks were 2 powers of ten, 50% and 85%, was missed. For the 80 with a ligand that we class, like this one, as binding by three or more donors, the mean error was +16.8, with a standard deviation of 9.9. For the 7 with this case's charges, the mean error was +27.5, with a standard deviation of 6.1. For the 17 with this ion, the mean error was +11.2, with a standard deviation of 5.1. For the 14 with this ligand, the mean error was +14.1, with a standard deviation of 5.5.", "log₁₀ K of binding": {"ωB97M-V": 30.0, "PBE0-D3(BJ)": 31.3, "r²SCAN-D4": 30.9, "LC-ωPBE-D3(BJ)": 31.5}, "agreement": "The 4 methods agree in sign, and span 1.5, or 5% of ωB97M-V's value. They share the structures and the model of the water, whose errors aren't in that spread.", "in_another_continuum": {"ωB97M-V in C-PCM": 48.9}}], "free_energy's_parts_kJ_per_mol": {"ωB97M-V energy in a vacuum": -3288.2, "ωB97M-V SMD solvation": 3156.5, "B3LYP-D4 nuclear motion, with spin and symmetry": -39.8, "total with no outer waters": -171.4, "ωB97M-V change to the model with outer waters": 96.6, "total with 12 outer waters": -74.8}, "species": [{"species": "[In(H₂O)₆]³⁺", "spin": "singlet", "coordination_number": 6, "shape": "octahedral", "bonds_to_the_centre": [{"donor": "H₂O", "B3LYP-D4_lengths_Å": [2.191, 2.192, 2.193, 2.193, 2.197, 2.199], "ωB97M-V_bond_orders": [0.33, 0.33, 0.33, 0.33, 0.33, 0.33]}], "ωB97M-V_charges_e": {"In": 1.79, "H₂O, on average": 0.2}, "most_positive_proton": {"on": "O", "ωB97M-V_charge_e": 0.451, "B3LYP-D4_bond_length_Å": 0.974}, "ωB97M-V_levels_eV": {"highest filled": -13.05, "lowest empty": -0.287}, "ωB97M-V_dipole_D": 6.04, "ωB97M-V_SMD_solvation_energy_kJ_per_mol": -1974.4, "B3LYP-D4_zero_point_energy_kJ_per_mol": 389.9, "symmetry_number": 24, "searched": {"relaxations by the learned potential": 264, "constitutions ranked by DFT": 9, "forms that DFT began to relax": 6}, "other_forms": [{"form": "[In(H₂O)₇]³⁺", "spin": "singlet", "shape": "capped trigonal prismatic", "donors": {"H₂O": 7}, "free_energy_above_it_with_no_outer_waters_kJ_per_mol": {"ωB97M-V": 15.3, "PBE0-D3(BJ)": 21.7, "r²SCAN-D4": 11.4, "LC-ωPBE-D3(BJ)": 23.9}}, {"form": "[In(H₂O)₈]³⁺", "spin": "singlet", "shape": "square antiprismatic", "donors": {"H₂O": 8}, "free_energy_above_it_with_no_outer_waters_kJ_per_mol": {"ωB97M-V": 23.5, "PBE0-D3(BJ)": 35.5, "r²SCAN-D4": 18.6, "LC-ωPBE-D3(BJ)": 40.1}}], "forms_compared_with_outer_waters": {"about": "Each is from its own search, and as DFT left it. Their free energies are by ωB97M-V and the learned potential's vibrations, and are unsure by about 10 kJ/mol. ", "forms": [{"form": "[In(H₂O)₆]³⁺", "spin": "singlet", "shape": "octahedral", "donors": {"H₂O": 6}, "free_energy_kJ_per_mol": 0}, {"form": "[In(H₂O)₈]³⁺", "spin": "singlet", "shape": "dodecahedral", "donors": {"H₂O": 8}}]}, "its_clusters_with_outer_waters": [{"hydrogen_bonds_given_to_the_outer_waters": 12, "hydrogen_bonds_taken_from_them": 3, "ωB97M-V_charge_on_them_e": 0.91, "B3LYP-D4_bonds_to_the_centre_Å": {"H₂O": [2.196, 2.199, 2.2, 2.203, 2.204, 2.215]}, "ωB97M-V_chemical_potential_less_that_with_no_outer_waters_kJ_per_mol": -68.6}, {"hydrogen_bonds_given_to_the_outer_waters": 12, "hydrogen_bonds_taken_from_them": 2, "ωB97M-V_charge_on_them_e": 0.98, "B3LYP-D4_bonds_to_the_centre_Å": {"H₂O": [2.168, 2.185, 2.198, 2.198, 2.219, 2.233]}, "ωB97M-V_chemical_potential_less_that_with_no_outer_waters_kJ_per_mol": -74.7}]}, {"species": "C₆H₅O₇³⁻", "spin": "singlet", "the_ligands'_movable_protons_are_on": {"alcohol O": 1}, "most_positive_proton": {"on": "O", "ωB97M-V_charge_e": 0.385, "B3LYP-D4_bond_length_Å": 0.98}, "ωB97M-V_most_negative_donor's_charge_e": -0.79, "ωB97M-V_levels_eV": {"highest filled": -9.117, "lowest empty": 1.081}, "ωB97M-V_dipole_D": 4.81, "ωB97M-V_SMD_solvation_energy_kJ_per_mol": -1658.4, "B3LYP-D4_zero_point_energy_kJ_per_mol": 300.8, "symmetry_number": 1, "searched": {"relaxations by the learned potential": 264, "constitutions ranked by DFT": 3, "forms that DFT began to relax": 4}, "its_clusters_with_outer_waters": [{"hydrogen_bonds_given_to_the_outer_waters": 0, "hydrogen_bonds_taken_from_them": 10, "ωB97M-V_charge_on_them_e": -0.82, "ωB97M-V_chemical_potential_less_that_with_no_outer_waters_kJ_per_mol": -39.9}, {"hydrogen_bonds_given_to_the_outer_waters": 0, "hydrogen_bonds_taken_from_them": 12, "ωB97M-V_charge_on_them_e": -0.9, "ωB97M-V_chemical_potential_less_that_with_no_outer_waters_kJ_per_mol": -43.4}, {"hydrogen_bonds_given_to_the_outer_waters": 0, "hydrogen_bonds_taken_from_them": 12, "ωB97M-V_charge_on_them_e": -0.86, "ωB97M-V_chemical_potential_less_that_with_no_outer_waters_kJ_per_mol": -43.7}]}, {"species": "[In(C₆H₅O₇)(H₂O)₃]", "spin": "singlet", "coordination_number": 6, "shape": "octahedral", "opposite_each_other": ["H₂O and alcohol O of C₆H₅O₇", "H₂O and carboxyl O (like atom 2) of C₆H₅O₇", "H₂O and carboxyl O (like atom 4) of C₆H₅O₇"], "bonds_to_the_centre": [{"donor": "alcohol O of C₆H₅O₇", "B3LYP-D4_lengths_Å": [2.106], "ωB97M-V_bond_orders": [0.42]}, {"donor": "carboxyl O (like atom 4) of C₆H₅O₇", "B3LYP-D4_lengths_Å": [2.16], "ωB97M-V_bond_orders": [0.38]}, {"donor": "carboxyl O (like atom 2) of C₆H₅O₇", "B3LYP-D4_lengths_Å": [2.179], "ωB97M-V_bond_orders": [0.35]}, {"donor": "H₂O", "B3LYP-D4_lengths_Å": [2.217, 2.23, 2.236], "ωB97M-V_bond_orders": [0.3, 0.3, 0.3]}], "ωB97M-V_charges_e": {"In": 1.63, "C₆H₅O₇": -2.18, "H₂O, on average": 0.18}, "the_ligands'_movable_protons_are_on": {"carboxyl O (like atom 4)": 1}, "most_positive_proton": {"on": "O", "ωB97M-V_charge_e": 0.445, "B3LYP-D4_bond_length_Å": 0.974}, "ωB97M-V_levels_eV": {"highest filled": -9.616, "lowest empty": 0.185}, "ωB97M-V_dipole_D": 28.88, "ωB97M-V_SMD_solvation_energy_kJ_per_mol": -383.9, "B3LYP-D4_zero_point_energy_kJ_per_mol": 501.7, "symmetry_number": 0.5, "searched": {"relaxations by the learned potential": 924, "constitutions ranked by DFT": 96, "forms that DFT began to relax": 23}, "other_forms": [{"form": "[In(C₆H₆O₇)(OH)(H₂O)₂]", "spin": "singlet", "shape": "octahedral", "donors": {"alcohol OH of C₆H₆O₇": 1, "carboxyl O (like atom 4) of C₆H₆O₇": 1, "carboxyl O (like atom 2) of C₆H₆O₇": 1, "H₂O": 2, "OH": 1}, "the_ligands'_movable_protons_are_on": {"alcohol O, bound to the centre": 1, "carboxyl O (like atom 4)": 1}, "free_energy_above_it_with_no_outer_waters_kJ_per_mol": {"ωB97M-V": 15.8, "PBE0-D3(BJ)": 20.0, "r²SCAN-D4": 20.5, "LC-ωPBE-D3(BJ)": 19.2}}, {"form": "[In(C₆H₆O₇)(OH)(H₂O)₂]", "spin": "singlet", "shape": "octahedral", "donors": {"alcohol O of C₆H₆O₇": 1, "carboxyl O (like atom 4) of C₆H₆O₇": 1, "carboxyl O (like atom 2) of C₆H₆O₇": 1, "H₂O": 2, "OH": 1}, "the_ligands'_movable_protons_are_on": {"carboxyl O (like atom 4)": 2}, "free_energy_above_it_with_no_outer_waters_kJ_per_mol": {"ωB97M-V": 17.1, "PBE0-D3(BJ)": 18.1, "r²SCAN-D4": 17.4, "LC-ωPBE-D3(BJ)": 19.4}}], "B3LYP-D4_harmonic_wavenumbers_cm⁻¹": "20 40 48 60 67 76 78 84 98 107 110 118 124 136 164 189 220 234 263 304 322 328 339 344 372 416 428 476 494 499 512 539 560 579 622 637 642 658 680 724 745 826 848 896 905 939 950 1051 1065 1095 1155 1202 1269 1294 1324 1336 1366 1378 1395 1402 1533 1574 1580 1591 1613 1653 1731 2526 3052 3058 3121 3164 3719 3720 3723 3792 3793 3793", "B3LYP-D4_atoms_Å": "In 0.000 0.000 0.000; O -1.229 1.223 -1.195; C -1.495 2.399 -0.446; C -1.971 3.490 -1.429; C -1.032 3.722 -2.599; O -0.383 2.655 -3.040; O -0.895 4.811 -3.139; C -2.605 2.144 0.596; C -2.408 1.069 1.671; O -1.503 0.153 1.544; O -3.177 1.087 2.644; C -0.204 2.887 0.301; O 0.699 1.995 0.528; O -0.110 4.066 0.661; H -2.930 3.158 -1.861; H -2.147 4.444 -0.919; H -3.510 1.844 0.041; H -2.853 3.081 1.114; O 1.362 -0.947 1.470; O -0.715 -2.022 -0.611; O 1.659 -0.329 -1.462; H -0.629 1.871 -2.409; H 0.940 -1.155 2.322; H 1.777 -1.774 1.167; H -1.528 -2.292 -0.148; H -0.911 -2.106 -1.561; H 1.581 -1.143 -1.992; H 1.748 0.397 -2.104", "forms_compared_with_outer_waters": {"about": "Each is from its own search, and as DFT left it. Their free energies are by ωB97M-V and the learned potential's vibrations, and are unsure by about 10 kJ/mol. ", "forms": [{"form": "[In(C₆H₅O₇)(H₂O)₄]", "spin": "singlet", "shape": "capped octahedral", "donors": {"alcohol O of C₆H₅O₇": 1, "carboxyl O (like atom 4) of C₆H₅O₇": 1, "carboxyl O (like atom 2) of C₆H₅O₇": 1, "H₂O": 4}, "the_ligands'_movable_protons_are_on": {"carboxyl O (like atom 4)": 1}, "free_energy_kJ_per_mol": 0}, {"form": "[In(C₆H₅O₇)(H₂O)₃]", "spin": "singlet", "shape": "octahedral", "donors": {"alcohol O of C₆H₅O₇": 1, "carboxyl O (like atom 4) of C₆H₅O₇": 1, "carboxyl O (like atom 2) of C₆H₅O₇": 1, "H₂O": 3}, "the_ligands'_movable_protons_are_on": {"carboxyl O (like atom 4)": 1}, "free_energy_kJ_per_mol": 14}]}, "its_clusters_with_outer_waters": [{"its_form_in_this_cluster": {"form": "[In(C₆H₅O₇)(H₂O)₄]", "spin": "singlet", "shape": "capped octahedral", "donors": {"alcohol O of C₆H₅O₇": 1, "carboxyl O (like atom 4) of C₆H₅O₇": 1, "carboxyl O (like atom 2) of C₆H₅O₇": 1, "H₂O": 4}, "the_ligands'_movable_protons_are_on": {"carboxyl O (like atom 4)": 1}}, "hydrogen_bonds_given_to_the_outer_waters": 8, "hydrogen_bonds_taken_from_them": 7, "ωB97M-V_charge_on_them_e": 0.16, "B3LYP-D4_bonds_to_the_centre_Å": {"alcohol O of C₆H₅O₇": [2.182], "carboxyl O (like atom 2) of C₆H₅O₇": [2.22], "carboxyl O (like atom 4) of C₆H₅O₇": [2.249], "H₂O": [2.236, 2.239, 2.306, 2.322]}, "ωB97M-V_chemical_potential_less_that_with_no_outer_waters_kJ_per_mol": -44.5}], "the_first_cluster's_B3LYP-D4_atoms_Å": "In 0.000 0.000 0.000; O -1.272 1.561 -0.840; C -1.840 2.364 0.177; C -2.224 3.727 -0.446; C -1.061 4.390 -1.154; O -0.260 3.576 -1.814; O -0.859 5.601 -1.138; C -3.097 1.695 0.758; C -2.960 0.268 1.278; O -1.865 -0.368 1.202; O -3.992 -0.254 1.781; C -0.784 2.587 1.305; O 0.135 1.710 1.410; O -0.862 3.594 2.034; H -3.000 3.542 -1.207; H -2.635 4.414 0.301; H -3.866 1.667 -0.032; H -3.514 2.308 1.571; O 2.184 0.063 0.786; O 0.433 -1.965 0.974; O 1.225 0.288 -1.851; H -0.563 2.596 -1.572; H 2.736 -0.574 0.297; H 2.630 0.948 0.772; H 1.252 -2.342 0.562; H -0.299 -2.619 0.826; H 0.701 0.316 -2.697; H 1.730 1.150 -1.824; O -1.068 -1.444 -1.447; H -1.655 -0.950 -2.068; H -0.411 -1.967 -1.977; O -0.202 -5.249 -1.231; H -0.755 -5.850 -1.753; H -0.828 -4.768 -0.641; O 2.468 2.672 -1.777; H 2.820 2.700 -0.856; H 1.669 3.230 -1.759; O -6.327 1.150 2.059; H -6.902 0.570 2.579; H -5.483 0.643 1.958; O 3.276 2.546 0.841; H 4.203 2.675 1.092; H 2.756 3.260 1.305; O 1.828 6.072 -0.430; H 0.926 5.971 -0.804; H 2.403 5.597 -1.049; O -2.518 0.387 -2.820; H -3.475 0.492 -2.913; H -2.223 0.952 -2.049; O -0.141 0.463 -4.180; H -1.078 0.437 -3.880; H -0.029 -0.329 -4.728; O 1.826 4.553 1.906; H 0.903 4.252 2.051; H 1.786 5.125 1.103; O -3.727 -2.966 2.028; H -3.844 -1.981 1.964; H -4.590 -3.340 1.796; O 0.834 -3.062 -2.462; H 1.026 -3.182 -3.404; H 0.477 -3.929 -2.136; O -1.694 -3.508 0.283; H -2.454 -3.375 0.906; H -1.778 -2.803 -0.393; O 2.658 -2.490 -0.472; H 3.254 -3.240 -0.330; H 2.145 -2.707 -1.288"}], "run_times": ["a search by a learned potential (OrbMol-v2, with a cheap continuum), with single points by B3LYP-D4 in C-PCM water in PySCF, 2 runs (3 to 25 atoms): 18 to 179 s each on 8 vCPUs (AMD EPYC).", "relaxation of the likeliest forms by B3LYP-D4 in C-PCM water, in PySCF, 3 runs (18 to 25 atoms): 99 to 591 s each on 8 vCPUs (AMD EPYC, Intel Xeon).", "a search by a learned potential (OrbMol-v2, with a cheap continuum), with single points and forces by B3LYP-D4 in C-PCM water in PySCF (25 atoms): 411 s on 8 vCPUs (AMD EPYC).", "relaxation of the likeliest forms by B3LYP-D4 in C-PCM water, in PySCF (3 atoms): 17 s on 4 vCPUs (AMD EPYC).", "vibrations by B3LYP-D4 in C-PCM water, in PySCF (3 atoms): 5 s on 4 vCPUs (AMD EPYC).", "def2-TZVPD single points in PySCF, in four functionals in SMD water, and in ωB97M-V also in C-PCM and a vacuum, 9 runs (3 to 25 atoms): 11 to 808 s each on 4 vCPUs (AMD EPYC, Intel Xeon).", "vibrations by B3LYP-D4 in C-PCM water, in PySCF, 7 runs (18 to 28 atoms): 238 to 2,425 s each on 16 vCPUs (AMD EPYC, Intel Xeon).", "a search of outer waters by a learned potential (OrbMol-v2, with a cheap continuum), 9 runs (54 to 67 atoms): 778 to 1,602 s each on 32 vCPUs (AMD EPYC, Intel Xeon).", "relaxation with outer waters by B3LYP-D4 in C-PCM water, in PySCF, 7 runs (54 to 61 atoms): 632 to 1,228 s each on 16 vCPUs (AMD EPYC, Intel Xeon).", "def2-TZVPD single points in PySCF, in three functionals in SMD water, 2 runs (55 atoms): 1,072 to 1,727 s each on 16 vCPUs (AMD EPYC).", "def2-TZVPD single points in PySCF, in three functionals in SMD water, 5 runs (54 to 61 atoms): 712 to 1,000 s each on 32 vCPUs (AMD EPYC, Intel Xeon).", "vibrations with outer waters by B3LYP-D4 in C-PCM water, in PySCF, 15 runs (54 to 67 atoms): 1,533 to 4,340 s each on 32 vCPUs (AMD EPYC, Intel Xeon).", "a search by a learned potential (OrbMol-v2, with a cheap continuum), with single points by B3LYP-D4 in C-PCM water in PySCF, 2 runs (18 to 31 atoms): 146 to 1,190 s each on 16 vCPUs (AMD EPYC, Intel Xeon).", "relaxation of the likeliest forms by B3LYP-D4 in C-PCM water, in PySCF, 3 runs (31 to 34 atoms): 1,096 to 1,370 s each on 16 vCPUs (AMD EPYC, Intel Xeon).", "a search by a learned potential (OrbMol-v2, with a cheap continuum), with single points and forces by B3LYP-D4 in C-PCM water in PySCF, 2 runs (34 to 37 atoms): 837 to 1,909 s each on 16 vCPUs (AMD EPYC, Intel Xeon).", "def2-TZVPD single points in PySCF, in four functionals in SMD water, and in ωB97M-V also in C-PCM and a vacuum, 11 runs (28 to 31 atoms): 1,133 to 1,606 s each on 8 vCPUs (AMD EPYC, Intel Xeon).", "def2-TZVPD single points in PySCF, in four functionals in SMD water, and in ωB97M-V also in C-PCM and a vacuum (34 atoms): 919 s on 16 vCPUs (Intel Xeon).", "a search for forms with more bound waters by a learned potential (OrbMol-v2, with a cheap continuum), with single points by B3LYP-D4 in C-PCM water in PySCF (31 atoms): 99 s on 8 vCPUs (Intel Xeon).", "relaxation with outer waters by B3LYP-D4 in C-PCM water, in PySCF, 2 runs (64 to 67 atoms): 862 to 1,404 s each on 32 vCPUs (AMD EPYC).", "def2-TZVPD single points in PySCF, in three functionals in SMD water, 2 runs (64 to 67 atoms): 934 to 1,144 s each on 60 vCPUs (AMD EPYC)."]}